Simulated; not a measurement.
{"title": "H₂O breaking the last Si–O back bond of (*O)Si(OH)₃, on α-cristobalite SiO₂(101) with 4.9 single silanols per nm² (after 2 H₂O)", "sort": "cleavage of the last back bond", "process": "chemical etching, by neutral molecules or atoms in a vacuum, with no ions, light or solvent", "equation": "(*O)Si(OH)₃ + H₂O(g) → *OH + Si(OH)₄(g)", "notation": "A star marks an atom that is bound to the rest of the solid, a dot a dangling bond, and (g) one molecule or atom in the gas.", "surface": "α-cristobalite SiO₂(101) with 4.9 single silanols per nm². The surface had already been through (*O)₃Si(OH) + H₂O(g) → (*O)₂Si(OH)₂ + *OH. Then came (*O)₂Si(OH)₂ + H₂O(g) → (*O)Si(OH)₃ + *OH. Each earlier step gave the lowest such product that a search found, whatever its barrier.", "molecules": ["H₂O, water"], "series": [{"series": "A molecule breaks one of a surface atom's bonds (the proton's relay: none; the surface: α-cristobalite SiO₂(101) with 4.9 single silanols per nm²; the site: 1; the bond: to *O (a back bond); the atom's end groups: (OH)₃; the atom's bonds to the solid: 1; the earlier steps: 2 × H₂O)", "what_changes": "the etchant", "here": "H₂O"}, {"series": "A molecule breaks one of a surface atom's bonds (the etchant: H₂O; the surface: α-cristobalite SiO₂(101) with 4.9 single silanols per nm²; the site: 1; the bond: to *O (a back bond); the atom's end groups: (OH)₃; the atom's bonds to the solid: 1; the earlier steps: 2 × H₂O)", "what_changes": "the proton's relay", "here": "none"}, {"series": "A molecule breaks one of a surface atom's bonds (the etchant: H₂O; the proton's relay: none; the atom's end groups: (OH)₃; the atom's bonds to the solid: 1; the earlier steps: 2 × H₂O; the kind of bond: one to the solid)", "what_changes": "the surface and its site", "here": "α-cristobalite SiO₂(101) with 4.9 single silanols per nm²; site 1; (*O)Si(OH)₃; bond to *O (a back bond)"}, {"series": "A molecule breaks one of a surface atom's bonds (the etchant: H₂O; the proton's relay: none; the surface: α-cristobalite SiO₂(101) with 4.9 single silanols per nm²; the site: 1; the atom's end groups at first: (OH); the kind of bond: one to the solid; the earlier steps' gas: H₂O)", "what_changes": "the number of earlier steps on that atom", "here": "2, (*O)Si(OH)₃, bond to *O (a back bond)"}], "method": {"slab": "The slab was cut from the bulk crystal, with two sheets of tetrahedra. Its lowest layers are held at the bulk's places, and their cut bonds are capped with H. Its top was annealed with the learned potential PET-MAD-S 1.6, and r²SCAN+rVV10 then chose among several forms. For this record DFT relaxed all but the 40 held atoms of the slab's 118 (Si₃₂H₂₀O₆₆), in a periodic cell of 12.86 by 12.86 Å at 99° (1.63 nm²) that is 25 Å high. The cell's sides and the held atoms' places were set beforehand, with our DFT code, another plane-wave PAW code.", "dft": "Plane-wave PAW DFT in VASP 6.6.1, with a cutoff of 500 eV, the Γ point alone, Gaussian smearing of 0.01 eV and a dipole correction. Each gas is one molecule in a box, at the same cutoff. The PAW datasets are VASP's H_GW, O_GW_new and Si, whose projectors are applied in real space on slabs. Structures were converged on r²SCAN+rVV10's own forces, to 0.03 eV/Å unless a doubt says otherwise, by our optimiser, in which a learned potential only chooses the next point. Each energy is then a single point from a fresh start, with its total moment held at a whole number. Where a closed shell on a slab had orbitals that polarise easily, or a narrow gap, a start with opposed moments was tried too, and a triplet if that won, if the gap was narrow or, in r²SCAN+rVV10, if one atom had filled and empty levels close together. A molecule with a small gap was tried at other total moments. Other methods began from r²SCAN+rVV10's moments, and on a slab kept an open shell's total. The lowest state is given, and that search can miss a lower one. The values in HSE06-D3(BJ), rev-vdW-DF2 and RPBE are such single points on r²SCAN+rVV10's structures, and not those methods' own minima or saddles. RPBE has no dispersion term, so can put a state that dispersion binds, as it does a large adsorbed molecule, far too high. The values on a finer k-mesh are single points on the same structures. Short launches in RPBE start each run, seed its spins, and print the charges of r²SCAN+rVV10's orbitals, which they then hold still. Their energies and forces, of which VASP can warn, aren't used. HSE06's exact exchange is on VASP's coarser grid (PRECFOCK = Fast), which by an estimate puts about 1% of such cases off by 0.02 to 0.05 eV, or over 10% of a small value.", "search": "Paths were searched with the potential PET-MAD (PET-MAD-S 1.6, learned from r²SCAN without spin), with D3(BJ) added. From 1 choice of reacting atoms it relaxed 187 poses with the bonds half made, tried to climb from 17 of them to saddles, and drove the bonds from 16 other starts, and found 33 paths, repeats included. 8 of the lowest paths were then tried in DFT. The record gives one that runs downhill from the gas if there is one, and otherwise the lowest, preferring those without side reactions. Each saddle has a negative curvature in DFT, and was followed down on both sides. A lower path, or another reaction altogether, may exist. Any barrier between the gas and the path's start wasn't searched for in DFT. Beside those counts, a second search from 29 new starts, with another learned potential, offered DFT two further paths. The lowest product was also sought by a second search, from new starts.", "clusters": "A value “on a cluster” is the slab's in HSE06-D3(BJ), plus the named method's less HSE06-D3(BJ)'s on H8O5Si2, which is cut from each structure around the reacting atoms, with H on its 3 cut bonds. A gas is its own cluster. Those runs are PySCF's, all-electron and scalar-relativistic (X2C), with density fitting and no counterpoise correction. The functionals are in x2c-TZVPPall with added diffuse functions, and the VV10 and rVV10 terms are evaluated on densities that were converged without them. CCSD(T) is on restricted Hartree–Fock orbitals in x2c-TZVPPall, with a frozen core, and without the empty natural orbitals that MP2 and HSE06 hardly fill. MP2 adds those orbitals and the step to x2c-QZVPPall with diffuse functions, without extrapolating. Whatever the cluster leaves out, such as most of a molecule's binding by dispersion, stays the hybrid's. As a test of the cut, the change from r²SCAN+rVV10 to HSE06-D3(BJ) in the barrier differs by 0.03 eV between cluster and slab, or 2% of that value. In six steps of deposition, ωB97M-V's values on a cluster lay a mean 0.07 eV (6%) from its values on the whole slab in our DFT code, mostly binding more, and 0.19 eV (25%) for one adsorption.", "zero_point_terms": "They are harmonic, from the vibrations of 12 atoms at and around the reacting bonds, with all the others held. DFT's are from central differences of 0.03 Å, which soften the turning of an X–H, so that a free H₂'s or HF's reads up to about 200i cm⁻¹. "}, "known_errors": ["Where 17 saddles from the same search were set against experiments, mostly for small molecules on silicon and metals, r²SCAN+rVV10's energy from the gas was off by 0.38 eV on average (70% of their mean size), and too low in 16. Against seven measured activation energies of eliminations from silanes, halodisilanes and germanes in the gas, r²SCAN+rVV10 with zero-point terms was off by 0.18 eV on average (8%), and missed our mark on the changes between like reactions (0.28 eV off, or about 100% of their mean size). On those molecules ωB97M-V (7%) and CCSD(T) (5%) met our marks. The highest step of one atom's removal didn't predict the measured activation energies of eight whole etches of Si and SiO₂, and missed our mark. Three of those, all by halogens or their atoms, had a stage for which no path to a stable product was found, and the other five were off by 0.8 eV on average (about 80%). These checks, and any counts of repeated searches, are from calculations in our DFT code, another code. The quickest 26 of 28 steps that were searched afresh in both codes had the same sort of outcome, though in one a search found only a part of the path. Their r²SCAN+rVV10 barriers and other energies differed by a mean 0.018 eV (under 2%), and by at most 0.05 eV but for two reaction energies (0.13 and 0.28 eV), whose searches probably found different products. The other 2 weren't compared.", "In a random 44 steps with a whole barrier, a harder search from another seed moved that by a mean 0.04 eV (3%), and lowered no highest saddle by over 0.05 eV, but in two it found only a barrier 0.3 or 0.5 eV (5 or 48%) higher. Of eight with a partial or stray path, it lowered one by 1.05 eV (75% of those barriers' mean). Of 11 with no barrier, it gave a saddle in one. ", "Energies are electronic ones, extrapolated to no smearing, with no zero-point, thermal or entropy terms and no spin–orbit coupling. They hold for this slab and coverage, and the slab's size wasn't varied for this case.", "A surface that earlier steps prepared may not be in its lowest form. "], "doubts": ["Some of these results are doubtful; see the notes after them."], "reacting_bonds": {"mechanism_searched": "The reacting Si atom gains OH, and the O atom from which it parts gains H.", "site_and_mechanism": "directly", "bonds_to_form": ["Si81–O119", "O78–H120"], "bonds_to_break": ["O119–H120", "Si81–O78"]}, "outcome": "One saddle was found on the path.", "values": [{"quantity": "barrier", "definition": "The energy of the saddle less that of the adsorbed complex. The path itself starts 0.70 eV above the latter, and no barrier between those two was calculated.", "eV": {"r²SCAN+rVV10": 1.66, "CCSD(T) on a cluster": 1.85, "HSE06-D3(BJ)": 1.77, "rev-vdW-DF2": 1.59, "RPBE": 1.66, "ωB97M-V on a cluster": 1.75, "r²SCAN+rVV10 on a finer k-mesh": 1.65}, "agreement": "The slab's 3 methods with dispersion span 0.18 eV, or 11% of r²SCAN+rVV10's value.", "zero_point_term_to_add_eV": {"r²SCAN+rVV10": -0.06}}, {"quantity": "saddle's energy from the gas", "definition": "The energy of the saddle less that of the reactants apart. It's negative where the saddle lies below the gas's level.", "eV": {"r²SCAN+rVV10": 0.85, "CCSD(T) on a cluster": 1.12, "HSE06-D3(BJ)": 0.99, "rev-vdW-DF2": 0.82, "RPBE": 1.25, "ωB97M-V on a cluster": 1.01, "r²SCAN+rVV10 on a finer k-mesh": 0.85}, "agreement": "The slab's 3 methods with dispersion agree on the sign, and span 0.17 eV, or 20% of r²SCAN+rVV10's value. RPBE, without dispersion, has the same sign as r²SCAN+rVV10.", "zero_point_term_to_add_eV": {"r²SCAN+rVV10": 0.06}}, {"quantity": "reverse barrier", "definition": "The energy of the saddle less that of the path's end.", "eV": {"r²SCAN+rVV10": 1.22, "CCSD(T) on a cluster": 1.37, "HSE06-D3(BJ)": 1.3, "rev-vdW-DF2": 1.17, "RPBE": 1.49, "ωB97M-V on a cluster": 1.31, "r²SCAN+rVV10 on a finer k-mesh": 1.22}, "agreement": "The slab's 3 methods with dispersion span 0.13 eV, or 11% of r²SCAN+rVV10's value.", "zero_point_term_to_add_eV": {"r²SCAN+rVV10": -0.02}}, {"quantity": "adsorption energy", "definition": "The energy of the adsorbed complex less that of the reactants apart. It's negative where the gas binds, before it reacts. Only places near the reacting sites were searched.", "eV": {"r²SCAN+rVV10": -0.8, "CCSD(T) on a cluster": -0.73, "HSE06-D3(BJ)": -0.78, "rev-vdW-DF2": -0.77, "RPBE": -0.41, "ωB97M-V on a cluster": -0.75, "r²SCAN+rVV10 on a finer k-mesh": -0.8}, "agreement": "The slab's 3 methods with dispersion agree on the sign, and span 0.03 eV, or 4% of r²SCAN+rVV10's value. RPBE, without dispersion, has the same sign as r²SCAN+rVV10.", "zero_point_term_to_add_eV": {"r²SCAN+rVV10": 0.13}}, {"quantity": "reaction energy", "definition": "The energy of the products apart less that of the reactants apart. It's negative where the step releases energy. The surface after was relaxed from this path's end, and may not be in its lowest form.", "eV": {"r²SCAN+rVV10": 0.79, "CCSD(T) on a cluster": 0.83, "HSE06-D3(BJ)": 0.8, "rev-vdW-DF2": 0.72, "RPBE": -0.12, "ωB97M-V on a cluster": 0.79, "r²SCAN+rVV10 on a finer k-mesh": 0.79}, "agreement": "The slab's 3 methods with dispersion agree on the sign, and span 0.08 eV, or 10% of r²SCAN+rVV10's value. RPBE, without dispersion, has the opposite sign to r²SCAN+rVV10.", "zero_point_term_to_add_eV": {"r²SCAN+rVV10": -0.02}}, {"quantity": "reaction energy to the lowest product found", "definition": "The same equation's energy, to the lowest product of a separate search over sites and conformers, which a learned potential proposed and DFT relaxed. No path to that product was calculated. This case's series take this value. Its route or site: directly. In it O78 is bonded to H120 and Si54; H120 is bonded to O78.", "eV": {"r²SCAN+rVV10": 0.68, "HSE06-D3(BJ)": 0.7, "rev-vdW-DF2": 0.61, "RPBE": -0.15, "r²SCAN+rVV10 on a finer k-mesh": 0.68}, "agreement": "The slab's 3 methods with dispersion agree on the sign, and span 0.09 eV, or 13% of r²SCAN+rVV10's value. RPBE, without dispersion, has the opposite sign to r²SCAN+rVV10."}, {"quantity": "reaction energy before anything leaves", "definition": "The energy of the path's end less that of the reactants apart.", "eV": {"r²SCAN+rVV10": -0.36, "CCSD(T) on a cluster": -0.25, "HSE06-D3(BJ)": -0.31, "rev-vdW-DF2": -0.36, "RPBE": -0.24, "ωB97M-V on a cluster": -0.31, "r²SCAN+rVV10 on a finer k-mesh": -0.36}, "agreement": "The slab's 3 methods with dispersion agree on the sign, and span 0.05 eV, or 14% of r²SCAN+rVV10's value. RPBE, without dispersion, has the same sign as r²SCAN+rVV10.", "zero_point_term_to_add_eV": {"r²SCAN+rVV10": 0.08}}, {"quantity": "desorption energy of what leaves", "definition": "The energy of the products apart less that of the path's end. It includes the surface's relaxation afterwards, and no barrier to it was searched for.", "eV": {"r²SCAN+rVV10": 1.16, "CCSD(T) on a cluster": 1.08, "HSE06-D3(BJ)": 1.11, "rev-vdW-DF2": 1.08, "RPBE": 0.12, "ωB97M-V on a cluster": 1.1, "r²SCAN+rVV10 on a finer k-mesh": 1.16}, "agreement": "The slab's 3 methods with dispersion agree on the sign, and span 0.08 eV, or 7% of r²SCAN+rVV10's value. RPBE, without dispersion, has the same sign as r²SCAN+rVV10.", "zero_point_term_to_add_eV": {"r²SCAN+rVV10": -0.1}}], "rate_constants": {"about": "log₁₀ of rates in s⁻¹ over one saddle at one site, by harmonic transition-state theory. Each takes its method's energies, and r²SCAN+rVV10's quantum vibrations of the atoms that the zero-point terms cover, with those under 50 cm⁻¹ raised to that. The spread is that of the methods with dispersion. It isn't the whole error, since tunnelling, other paths, anharmonic motion and the other atoms' entropy are left out. None is given where a barrier is too low for the theory, or from a molecule that the method binds by under 3kT. They haven't been checked against measurements, and aren't rates of growth or etching.", "tables": [{"of": "From the gas over the saddle. It's for a free site and an ideal gas at 1 Torr, and holds while adsorbed molecules mostly desorb again. None is given where they would mostly fill the site.", "rates": [{"celsius": 25, "log10_per_second": {"r²SCAN+rVV10": null, "CCSD(T) on a cluster": -17.7, "HSE06-D3(BJ)": null, "rev-vdW-DF2": null, "RPBE": -19.8, "ωB97M-V on a cluster": null}}, {"celsius": 250, "log10_per_second": {"r²SCAN+rVV10": -6.7, "CCSD(T) on a cluster": -9.3, "HSE06-D3(BJ)": -8.1, "rev-vdW-DF2": -6.4, "RPBE": -10.5, "ωB97M-V on a cluster": -8.2}, "spread_in_decades": 2.9}, {"celsius": 600, "log10_per_second": {"r²SCAN+rVV10": -3.2, "CCSD(T) on a cluster": -4.8, "HSE06-D3(BJ)": -4.0, "rev-vdW-DF2": -3.0, "RPBE": -5.5, "ωB97M-V on a cluster": -4.1}, "spread_in_decades": 1.8}]}, {"of": "From the adsorbed complex over the saddle. The molecule can desorb instead, so this doesn't rank gases by how readily they react.", "rates": [{"celsius": 25, "log10_per_second": {"r²SCAN+rVV10": -14.2, "CCSD(T) on a cluster": -17.6, "HSE06-D3(BJ)": -16.1, "rev-vdW-DF2": -13.1, "RPBE": -14.4, "ωB97M-V on a cluster": -15.9}, "spread_in_decades": 4.5}, {"celsius": 250, "log10_per_second": {"r²SCAN+rVV10": -2.6, "CCSD(T) on a cluster": -4.5, "HSE06-D3(BJ)": -3.6, "rev-vdW-DF2": -1.9, "RPBE": -2.6, "ωB97M-V on a cluster": -3.5}, "spread_in_decades": 2.6}, {"celsius": 600, "log10_per_second": {"r²SCAN+rVV10": 3.7, "CCSD(T) on a cluster": 2.5, "HSE06-D3(BJ)": 3.0, "rev-vdW-DF2": 4.1, "RPBE": 3.6, "ωB97M-V on a cluster": 3.1}, "spread_in_decades": 1.6}]}, {"of": "Backwards from the path's end over the saddle. The molecule can desorb instead, so this doesn't rank gases by how readily they react.", "rates": [{"celsius": 25, "log10_per_second": {"r²SCAN+rVV10": -8.5, "CCSD(T) on a cluster": -11.2, "HSE06-D3(BJ)": -10.0, "rev-vdW-DF2": -7.8, "RPBE": null, "ωB97M-V on a cluster": -10.2}, "spread_in_decades": 3.4}, {"celsius": 250, "log10_per_second": {"r²SCAN+rVV10": 0.1, "CCSD(T) on a cluster": -1.4, "HSE06-D3(BJ)": -0.7, "rev-vdW-DF2": 0.5, "RPBE": null, "ωB97M-V on a cluster": -0.8}, "spread_in_decades": 1.9}, {"celsius": 600, "log10_per_second": {"r²SCAN+rVV10": 4.7, "CCSD(T) on a cluster": 3.8, "HSE06-D3(BJ)": 4.2, "rev-vdW-DF2": 5.0, "RPBE": null, "ωB97M-V on a cluster": 4.2}, "spread_in_decades": 1.2}]}]}, "states": {"about": "All of these are r²SCAN+rVV10's, unless a key names another method. An atom's number is its place in the cell, and a bonded neighbour is any atom within about 1.3 times the sum of the covalent radii, which at a saddle can be a mere contact. Energies count from the surface before the step, with any arriving gas far away. An imaginary wavenumber is from DFT's curvature along a direction that the optimiser's model gave, so its size is roughly a lower limit. Stiff vibrations are the harmonic ones above 1300 cm⁻¹, of the atoms around the reacting bonds alone. A slab's gap and edges are those of the whole thin slab at its k-points, surface states and underside included, so they aren't the material's own. Where a molecule has no bound empty level, its LUMO is a state of its box. The dipole is the whole cell's, and is positive where its positive end is on top. Bader's charges are from VASP's smooth valence density, in basins that critic2 found, and in tests lay up to 0.23 e from those of our DFT code (about 6% of Si's, and 10% of H's). ", "in_order": [{"state": "the surface before the step", "is": "a minimum", "lengths_Å": {"Si81–O78": 1.63}, "stiff_vibrations_per_cm": [3413, 3591, 3800], "bonded_neighbours_Å": {"O78": "Si54 1.62, Si81 1.63", "Si81": "O113 1.61, O78 1.63, O105 1.64, O116 1.64"}, "bader_charges_e": {"O78": -1.64, "Si81": 3.22}, "gap_eV": {"r²SCAN+rVV10": 6.64, "HSE06-D3(BJ)": 7.71}, "band_edges_from_the_vacuum_eV": {"r²SCAN+rVV10": {"highest_filled": -8.26, "lowest_empty": -1.62}, "HSE06-D3(BJ)": {"highest_filled": -9.18, "lowest_empty": -1.47}}, "dipole_e_Å": -0.12, "angles_deg": {"Si81–O78–Si54": 142}}, {"state": "the arriving gas", "is": "a molecule of H₂O", "lengths_Å": {"O119–H120": 0.96}, "stiff_vibrations_per_cm": [1629, 3778, 3882], "bonded_neighbours_Å": {"O119": "H120 0.96, H121 0.96", "H120": "O119 0.96"}, "bader_charges_e": {"O119": -1.25, "H120": 0.62}, "homo_lumo_gap_eV": {"r²SCAN+rVV10": 7.19, "HSE06-D3(BJ)": 7.95}}, {"state": "the adsorbed complex", "is": "a minimum off the path, the lowest that was found with the gas whole, which may lie at another site", "energy_eV": -0.8, "lengths_Å": {"O119–H120": 0.97, "O119–H118": 1.62, "H121–O99": 1.94}, "stiff_vibrations_per_cm": [1661, 3020, 3311, 3396, 3596, 3726], "bonded_neighbours_Å": {"O99": "H103 0.97, Si75 1.63", "H118": "O116 1.00", "O119": "H120 0.97, H121 0.97", "H120": "O119 0.97", "H121": "O119 0.97"}, "bader_charges_e": {"O99": -1.5, "H118": 0.71, "O119": -1.31, "H120": 0.64, "H121": 0.7, "sum over the atoms from the gas": 0.02}, "gap_eV": {"r²SCAN+rVV10": 6.52, "HSE06-D3(BJ)": 7.64}, "dipole_e_Å": -0.22}, {"state": "the path's start", "is": "a minimum", "energy_eV": -0.1, "lengths_Å": {"Si81–O119": 2.19, "O78–H120": 2.61, "O119–H120": 0.97, "Si81–O78": 1.66}}, {"state": "the saddle", "is": "a saddle", "energy_eV": 0.85, "lengths_Å": {"Si81–O119": 1.78, "O78–H120": 1.45, "O119–H120": 1.05, "Si81–O78": 2.18}, "angles_deg": {"H120–O119–Si81": 93, "O78–Si81–O119": 69, "O119–H120–O78": 130, "Si81–O78–H120": 68}, "imaginary_wavenumber_per_cm": 344, "stiff_vibrations_per_cm": [1417, 2486, 3352, 3458, 3741, 3861], "bonded_neighbours_Å": {"O78": "Si54 1.60, Si81 2.18", "Si81": "O105 1.63, O113 1.64, O116 1.65, O119 1.78, O78 2.18", "O119": "H121 0.97, H120 1.05, Si81 1.78", "H120": "O119 1.05"}, "bader_charges_e": {"O78": -1.55, "Si81": 3.2, "O119": -1.43, "H120": 0.71}, "gap_eV": {"r²SCAN+rVV10": 6.06, "HSE06-D3(BJ)": 7.1}, "dipole_e_Å": -0.06}, {"state": "the path's end", "is": "a minimum", "energy_eV": -0.36, "lengths_Å": {"Si81–O119": 1.63, "O78–H120": 0.98, "O119–H120": 1.78, "Si81–O78": 3.3}, "stiff_vibrations_per_cm": [3385, 3417, 3440, 3569, 3861], "bonded_neighbours_Å": {"O78": "H120 0.98, Si54 1.61", "Si81": "O116 1.62, O105 1.63, O119 1.63, O113 1.64", "O119": "H121 0.97, Si81 1.63", "H120": "O78 0.98"}, "bader_charges_e": {"O78": -1.52, "Si81": 3.21, "O119": -1.5, "H120": 0.7}, "gap_eV": {"r²SCAN+rVV10": 6.45, "HSE06-D3(BJ)": 7.54}, "dipole_e_Å": -0.11}, {"state": "the surface after the step", "is": "a minimum", "lengths_Å": {"O78–H120": 0.97}, "stiff_vibrations_per_cm": [3651], "bonded_neighbours_Å": {"O78": "H120 0.97, Si54 1.62", "H120": "O78 0.97"}, "bader_charges_e": {"O78": -1.52, "H120": 0.71}, "gap_eV": {"r²SCAN+rVV10": 6.47, "HSE06-D3(BJ)": 7.46}, "band_edges_from_the_vacuum_eV": {"r²SCAN+rVV10": {"highest_filled": -7.86, "lowest_empty": -1.39}, "HSE06-D3(BJ)": {"highest_filled": -8.79, "lowest_empty": -1.34}}, "dipole_e_Å": 0.16}, {"state": "the leaving gas", "is": "a molecule of SiH₄O₄", "lengths_Å": {"Si81–O119": 1.63}, "stiff_vibrations_per_cm": [3855, 3857, 3864, 3865], "bonded_neighbours_Å": {"Si81": "O113 1.63, O116 1.63, O119 1.63, O105 1.63", "O119": "H121 0.96, Si81 1.63"}, "bader_charges_e": {"Si81": 3.23, "O119": -1.46}, "homo_lumo_gap_eV": {"r²SCAN+rVV10": 7.22, "HSE06-D3(BJ)": 7.94}}]}, "structures": {"about": "Positions in Å of the reacting groups and the atoms that hold them, with the vacuum along +z. The minima and saddles are r²SCAN+rVV10's. The slab is periodic in its plane, so two bonded atoms may be printed a cell apart.", "the path's start": "Si54 4.62 0.41 11.40; O78 5.72 0.58 12.59; Si81 5.84 -0.03 14.13; O105 4.46 0.13 15.01; H109 3.89 -0.65 14.85; O113 5.83 -1.68 13.85; H115 6.27 -1.85 12.98; O116 7.30 0.08 14.94; H118 7.60 -0.82 15.15; O119 6.02 2.08 14.69; H120 5.78 2.76 14.03; H121 6.88 2.30 15.04", "the saddle": "Si54 4.64 0.44 11.39; O78 5.80 0.53 12.49; Si81 6.14 0.02 14.59; O105 4.57 0.22 15.00; H109 4.00 -0.51 14.67; O113 6.46 -1.49 14.05; H115 6.49 -1.60 13.08; O116 7.09 0.05 15.94; H118 7.37 -0.81 16.25; O119 6.61 1.71 14.26; H120 6.41 1.62 13.23; H121 7.54 1.88 14.45", "the path's end": "Si54 4.73 0.47 11.39; O78 6.13 0.70 12.17; Si81 6.08 -0.54 15.23; O105 4.55 0.01 15.03; H109 3.90 -0.68 14.78; O113 6.40 -1.88 14.34; H115 6.60 -1.76 13.39; O116 6.28 -0.94 16.79; H118 7.01 -1.52 17.02; O119 6.95 0.75 14.74; H120 6.23 0.92 13.12; H121 7.82 0.62 14.32"}, "notes_on_the_results": {"doubts": ["The path's start lies 0.70 eV above the adsorbed complex. No path up to it was converged, so a higher saddle may lie there."]}, "run_times": ["search for the lowest product with the learned potential PET-MAD and D3(BJ), 3 runs (115 to 121 atoms): 572 to 1,193 s each on 16 vCPUs (AMD EPYC).", "relaxations with the learned potential PET-MAD and D3(BJ) (118 atoms): 1,099 s on 8 vCPUs (AMD EPYC).", "search for the step's paths with the learned potential PET-MAD and D3(BJ) (121 atoms): 4,204 s on 16 vCPUs (AMD EPYC).", "starts for a second search with the learned potential PET-MAD and D3(BJ) (121 atoms): 840 s on 8 vCPUs (AMD EPYC).", "searches for saddles and their ends with a learned potential, and not DFT (121 atoms): 71 s on one shared H100.", "single points on a second search's paths with the learned potential PET-MAD and D3(BJ) (121 atoms): 399 s on 4 vCPUs (AMD EPYC).", "first guesses at the step's saddles with the learned potential PET-MAD and D3(BJ) (121 atoms): 744 s on 16 vCPUs (AMD EPYC).", "relaxations with a learned potential, and not DFT (112 atoms): 23 s on one shared H100.", "checks of the proposed structures with the learned potential PET-MAD and D3(BJ) (121 atoms): 113 s on 8 vCPUs (AMD EPYC).", "single points of a molecule or a capped cluster in HSE06-D3(BJ), ωB97M-V, r²SCAN+rVV10, in a triple-zeta basis, in PySCF, 7 runs (3 to 15 atoms): 12 to 96 s each on 8 vCPUs (AMD EPYC, Intel Xeon).", "CCSD(T) of a molecule or a capped cluster in a triple-zeta basis, with MP2 in a quadruple-zeta one, in PySCF, 4 runs (3 to 12 atoms): 6 to 102 s each on 8 vCPUs (AMD EPYC, Intel Xeon).", "CCSD(T) of a molecule or a capped cluster in a triple-zeta basis, with MP2 in a quadruple-zeta one, in PySCF, 3 runs (15 atoms): 197 to 257 s each on 16 vCPUs (AMD EPYC)."]}